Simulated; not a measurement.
{"material": "amorphous SiO₂/largely crystalline HfO₂ with an oxide layer of 75% Gd and 25% Ca", "family": "dipole layers between amorphous silica and largely crystalline hafnia", "design": {"dopant": "Gd", "codopant": "Ca", "share": 25}, "added_cations_1e14_per_cm2": {"Ca": 1.81, "Gd": 5.44}, "method": "Learned potentials made this structure. NEP89 quenched the two films, and PET-MAD relaxed them, and then, with every mass set to 25 u, melted the middle of the stack at 5000 K, held it at 3200 K for 4.5 ps, cooled it to 1400 K in 9 ps and then to 100 K, and relaxed it. r²SCAN in VASP at 420 eV (PAW, Γ point, dipole correction) then relaxed it for up to 12 steps, towards 0.12 eV/Å. Atoms tagged 0 stayed where the potentials put them, and those tagged 2 moved as one body. A threshold shift is the vacuum step of a blank, which is the same stack with a layer of HfO₂, less this stack's. The learned potential is poor for open 4f shells, so it melted Y in place of Gd, and only the DFT relaxation tells the two apart. There Gd is trivalent, with its 4f electrons held in the core, so their levels are left out of the gap. Our DFT code has no PAW file of Eu, Gd or Yb with 4f in the core, so VASP calculated these cells. The undoped ones are our DFT code's.", "check_against_measurements": "This method missed its check: for six elements, differences between mean shifts were 0.32 V off, where 0.25 was allowed and predicting no change gives 0.44. That supports a large change's direction, and not its size. The other quantities are unchecked. No measured shift was compared for Ca. Measured with Gd alone, in other stacks: about −0.35 V from a cap of unknown dose, though +0.11 V without the gate's silicon overlayer (Caraveo-Frescas et al., Applied Physics Letters, 2012).", "limits": "There is no silicon channel, gate metal or fixed charge, and the layer was put at the interface by hand. The potentials have no explicit long-range electrostatics. PET-MAD's energies favour large dipoles more than r²SCAN's do, so it probably exaggerates differences between layers. The slab's free faces can set its gap. The melt's height is fixed by an assumed volume for each oxide, which the added thickness mostly repeats.", "note": "This is one small glass. Its step scatters from glass to glass by 0.6 to 1.2 V, depending on the layer, so only the mean of many is a prediction. A state's shares are of its weight inside VASP's PAW spheres, and another division would give other shares.", "zero_of_the_shifts": "The blank only adds HfO₂ to HfO₂, which should shift nothing, yet its vacuum step lies 0.26 ± 0.05 V from that of the stack with no layer, for an unknown cause. So the zero of these shifts is unsure by about that much, and those from the blank were mostly more negative than the measured ones.", "threshold_shift_of_all_cells_V": {"mean": -0.67, "standard_error": 0.079, "cells": 127, "mean_from_the_stack_with_no_layer": -0.409}, "r2SCAN": {"vacuum_step_hafnia_less_silica_eV": -0.871, "slab_gap_eV": 4.487, "highest_filled_state_shares": {"O": 0.92, "Si": 0.01, "Hf": 0.01, "Gd": 0.05, "Ca": 0.01}, "lowest_empty_state_shares": {"O": 0.21, "Si": 0.02, "Hf": 0.56, "Gd": 0.15, "Ca": 0.06}, "threshold_shift_V": 0.075, "largest_force_left_eV_per_angstrom": 0.286, "dopants": {"Ca": {"effective_coordination_number": 4.67, "oxygen_bond_angstrom": 2.342, "share_of_its_oxygens_on_Si": 0.9, "share_of_its_oxygens_on_Hf": 0.2}, "Gd": {"effective_coordination_number": 6.22, "oxygen_bond_angstrom": 2.347, "share_of_its_oxygens_on_Si": 0.57, "share_of_its_oxygens_on_Hf": 0.57}}, "Si_O_Si_bridges": 38, "oxygens_on_one_Si": 20, "O_O_bonds": 0}, "structure_from_the_learned_potentials": {"cell_angstrom": [10.5, 10.5, 29.0], "elements": "O Si O O Si O O O Si O O O Si Si O O Si O O Si Si Si O O O O O O O Si Si O O Si O Si Si O Si O O O O O O O Si O O Si O Si O Si O Si O O O Si O O O Si O O Si Si O O O O O O Hf O O Hf O Hf O Hf O O Hf O O O O O O Hf O O Hf Hf O O Hf O Hf O O O O O O Hf Hf Hf O Hf O Hf Hf O Hf O O O O Hf O O O Hf Hf O O Hf O O O Hf O O Hf O O O Hf O O O Gd O O O O Gd O Ca O Gd Gd O O Gd O O O Ca Gd", "tags": "1110100111100111100000000110110111001101000010001111101001101001000010112221222212112121221121211111221121111122211211221122122112221211122212211111111111111111111", "positions_angstrom": [[7.775, 7.494, 10.662], [6.462, 2.873, 15.484], [5.992, 6.172, 9.278], [5.727, 4.44, 7.527], [3.67, 10.445, 13.175], [9.86, 3.636, 6.127], [4.069, 10.345, 7.866], [4.207, 8.958, 12.884], [7.779, 5.639, 14.581], [6.788, 3.798, 9.831], [3.096, 0.133, 14.653], [3.89, 1.062, 5.524], [5.192, 7.603, 6.312], [5.986, 0.908, 11.366], [0.895, 6.921, 10.593], [3.173, 5.842, 9.282], [1.561, 5.94, 9.489], [2.062, 2.992, 5.876], [9.553, 6.292, 6.285], [6.739, 4.906, 8.685], [4.602, 10.347, 6.321], [10.162, 10.208, 6.753], [0.714, 2.523, 8.064], [4.682, 3.587, 5.439], [3.867, 2.398, 7.782], [5.003, 6.614, 14.561], [2.342, 0.073, 12.1], [0.279, 1.008, 5.956], [8.895, 2.241, 9.465], [8.422, 8.558, 9.612], [3.622, 2.554, 6.162], [9.212, 9.563, 10.682], [4.78, 0.99, 12.45], [5.186, 7.926, 15.622], [6.201, 0.14, 6.488], [4.479, 6.776, 9.155], [8.483, 9.78, 12.126], [0.546, 1.319, 10.502], [4.22, 1.172, 8.808], [3.019, 1.249, 9.876], [7.399, 4.626, 5.551], [4.439, 8.884, 5.614], [8.222, 4.952, 7.998], [5.248, 6.187, 5.517], [5.528, 1.089, 9.798], [1.017, 6.368, 7.993], [5.783, 4.693, 5.935], [9.318, 7.638, 8.621], [3.27, 5.024, 12.264], [1.871, 4.299, 11.763], [6.826, 10.017, 11.68], [2.03, 1.348, 11.13], [7.56, 4.023, 14.953], [8.778, 4.847, 6.452], [3.587, 7.94, 16.108], [7.301, 9.563, 6.991], [8.658, 9.953, 6.212], [2.136, 2.702, 12.012], [7.316, 1.526, 15.118], [10.303, 7.266, 7.377], [7.164, 2.036, 11.603], [10.142, 0.188, 8.307], [4.367, 7.405, 7.682], [7.987, 3.027, 10.552], [7.586, 9.566, 8.594], [0.325, 8.695, 6.723], [10.347, 1.604, 9.075], [0.586, 2.57, 6.448], [8.83, 3.978, 11.53], [6.732, 8.081, 6.588], [8.979, 0.44, 13.103], [4.455, 7.72, 10.486], [8.826, 9.509, 21.546], [5.326, 6.786, 21.746], [1.827, 8.261, 23.131], [8.853, 5.364, 17.893], [3.568, 1.865, 23.555], [0.073, 0.424, 22.025], [5.32, 4.257, 21.549], [0.073, 5.673, 22.032], [10.314, 10.343, 15.755], [5.329, 8.26, 23.136], [8.88, 7.89, 17.832], [3.755, 8.17, 19.384], [7.074, 0.422, 22.032], [0.041, 8.034, 19.712], [7.072, 1.862, 23.56], [7.114, 0.189, 19.95], [0.076, 9.556, 23.498], [1.824, 6.786, 21.743], [1.964, 5.475, 17.928], [8.696, 4.12, 19.424], [1.823, 1.537, 21.739], [1.466, 7.71, 13.768], [8.82, 3.009, 23.136], [1.795, 9.304, 19.408], [3.511, 0.164, 19.871], [6.894, 2.961, 19.65], [7.146, 1.464, 18.292], [7.373, 6.504, 15.854], [1.821, 3.008, 23.132], [7.08, 9.556, 23.508], [6.111, 2.826, 17.071], [8.435, 10.478, 17.724], [3.576, 7.116, 23.555], [0.049, 0.094, 19.719], [3.61, 5.487, 19.921], [5.334, 4.291, 19.432], [8.802, 9.219, 19.386], [3.545, 6.827, 17.934], [0.073, 1.861, 23.556], [3.574, 5.673, 22.03], [8.825, 6.787, 21.744], [4.132, 4.91, 14.075], [2.006, 4.12, 19.374], [8.823, 1.539, 21.743], [0.891, 6.042, 14.526], [0.095, 5.072, 19.805], [3.578, 9.558, 23.507], [0.078, 7.114, 23.56], [0.316, 6.966, 16.138], [0.071, 6.672, 18.125], [5.332, 9.507, 21.55], [5.324, 1.535, 21.746], [7.119, 5.498, 19.823], [8.827, 8.26, 23.133], [7.074, 5.672, 22.034], [1.502, 2.602, 18.211], [3.828, 3.018, 19.278], [3.574, 0.423, 22.029], [7.064, 4.304, 23.51], [1.83, 9.508, 21.546], [5.675, 7.972, 17.235], [5.32, 3.01, 23.135], [6.979, 8.155, 19.471], [1.742, 7.944, 17.911], [5.373, 9.404, 19.406], [8.815, 4.259, 21.552], [7.078, 7.112, 23.561], [1.821, 4.257, 21.549], [7.195, 6.69, 17.922], [0.066, 4.304, 23.506], [3.569, 4.308, 23.507], [8.966, 2.538, 18.246], [10.492, 1.069, 17.628], [2.512, 4.979, 15.062], [9.354, 5.692, 14.134], [5.112, 3.283, 14.672], [8.368, 8.481, 13.091], [8.243, 9.935, 15.149], [1.366, 4.451, 10.202], [2.475, 8.097, 11.707], [0.698, 4.904, 12.703], [6.072, 7.877, 12.412], [3.49, 1.383, 17.948], [1.929, 10.42, 17.665], [5.431, 0.304, 17.962], [9.227, 6.142, 11.896], [7.12, 5.955, 13.105], [5.263, 5.559, 17.873], [6.154, 8.927, 14.814], [8.745, 2.597, 13.446], [1.655, 9.099, 15.667]]}, "structure_after_r2SCAN": {"cell_angstrom": [10.5, 10.5, 29.0], "elements": "O Si O O Si O O O Si O O O Si Si O O Si O O Si Si Si O O O O O O O Si Si O O Si O Si Si O Si O O O O O O O Si O O Si O Si O Si O Si O O O Si O O O Si O O Si Si O O O O O O Hf O O Hf O Hf O Hf O O Hf O O O O O O Hf O O Hf Hf O O Hf O Hf O O O O O O Hf Hf Hf O Hf O Hf Hf O Hf O O O O Hf O O O Hf Hf O O Hf O O O Hf O O Hf O O O Hf O O O Gd O O O O Gd O Ca O Gd Gd O O Gd O O O Ca Gd", "tags": "1110100111100111100000000110110111001101000010001111101001101001000010112221222212112121221121211111221121111122211211221122122112221211122212211111111111111111111", "positions_angstrom": [[7.766, 7.525, 10.596], [6.487, 3.051, 15.354], [5.984, 6.164, 9.287], [5.727, 4.44, 7.527], [3.768, 10.558, 13.15], [9.86, 3.636, 6.127], [4.069, 10.345, 7.866], [4.158, 9.041, 12.812], [7.862, 5.733, 14.376], [6.801, 3.806, 9.832], [3.337, 0.364, 14.658], [3.89, 1.062, 5.524], [5.192, 7.603, 6.312], [6.059, 0.939, 11.302], [0.914, 6.916, 10.55], [3.191, 5.825, 9.252], [1.585, 5.934, 9.455], [2.062, 2.992, 5.876], [9.553, 6.292, 6.285], [6.739, 4.906, 8.685], [4.602, 10.347, 6.321], [10.162, 10.208, 6.753], [0.714, 2.523, 8.064], [4.682, 3.587, 5.439], [3.867, 2.398, 7.782], [5.114, 6.694, 14.233], [2.348, 0.174, 12.177], [0.279, 1.008, 5.956], [8.89, 2.239, 9.417], [8.44, 8.588, 9.591], [3.622, 2.554, 6.162], [9.263, 9.586, 10.635], [4.853, 1.056, 12.37], [5.389, 7.991, 15.348], [6.201, 0.14, 6.488], [4.479, 6.776, 9.155], [8.517, 9.79, 12.078], [0.548, 1.347, 10.509], [4.22, 1.172, 8.808], [3.013, 1.17, 9.868], [7.399, 4.626, 5.551], [4.439, 8.884, 5.614], [8.222, 4.952, 7.998], [5.248, 6.187, 5.517], [5.557, 1.13, 9.75], [1.017, 6.368, 7.993], [5.783, 4.693, 5.935], [9.318, 7.638, 8.621], [3.357, 5.042, 12.049], [1.936, 4.312, 11.655], [6.877, 10.032, 11.578], [2.039, 1.368, 11.122], [7.617, 4.151, 14.845], [8.778, 4.847, 6.452], [3.806, 7.958, 15.849], [7.301, 9.563, 6.991], [8.658, 9.953, 6.212], [2.217, 2.739, 11.944], [7.364, 1.677, 15.305], [10.303, 7.266, 7.377], [7.226, 2.059, 11.573], [10.142, 0.188, 8.307], [4.367, 7.405, 7.682], [8.03, 3.053, 10.524], [7.586, 9.566, 8.594], [0.325, 8.695, 6.723], [10.347, 1.604, 9.075], [0.586, 2.57, 6.448], [8.916, 3.992, 11.463], [6.732, 8.081, 6.588], [8.923, 0.47, 13.068], [4.441, 7.765, 10.437], [8.966, 9.62, 21.036], [5.466, 6.897, 21.235], [1.967, 8.372, 22.621], [8.953, 5.55, 17.468], [3.708, 1.976, 23.045], [0.213, 0.535, 21.515], [5.46, 4.368, 21.039], [0.213, 5.784, 21.522], [10.488, 10.401, 15.388], [5.469, 8.371, 22.626], [8.984, 8.076, 17.359], [3.896, 8.296, 18.971], [7.214, 0.533, 21.522], [0.145, 8.183, 19.278], [7.212, 1.973, 23.05], [7.253, 0.328, 19.444], [0.216, 9.667, 22.988], [1.964, 6.897, 21.233], [2.01, 5.601, 17.514], [8.814, 4.243, 18.948], [1.963, 1.648, 21.229], [1.54, 7.684, 13.468], [8.96, 3.12, 22.626], [1.991, 9.468, 18.961], [3.685, 0.273, 19.372], [7.066, 3.066, 19.213], [7.274, 1.6, 17.799], [7.365, 6.735, 15.522], [1.961, 3.119, 22.622], [7.22, 9.667, 22.998], [5.986, 3.123, 16.911], [8.592, 10.611, 17.316], [3.716, 7.227, 23.045], [0.202, 0.248, 19.276], [3.732, 5.573, 19.41], [5.478, 4.321, 18.878], [8.943, 9.367, 18.951], [3.605, 6.874, 17.626], [0.213, 1.972, 23.046], [3.714, 5.784, 21.52], [8.965, 6.898, 21.234], [4.245, 4.989, 13.821], [2.13, 4.203, 18.906], [8.963, 1.65, 21.233], [1.017, 6.068, 14.322], [0.207, 5.195, 19.344], [3.718, 9.67, 22.996], [0.218, 7.225, 23.049], [0.422, 7.13, 15.813], [0.17, 6.816, 17.764], [5.472, 9.618, 21.04], [5.464, 1.646, 21.236], [7.222, 5.588, 19.35], [8.967, 8.371, 22.623], [7.214, 5.783, 21.523], [1.632, 2.786, 17.65], [3.912, 3.124, 18.792], [3.714, 0.534, 21.519], [7.204, 4.416, 23.0], [1.97, 9.618, 21.035], [5.944, 8.291, 16.929], [5.46, 3.121, 22.624], [7.162, 8.285, 19.136], [1.873, 8.062, 17.536], [5.518, 9.525, 18.892], [8.955, 4.37, 21.042], [7.218, 7.223, 23.05], [1.961, 4.368, 21.039], [7.309, 6.867, 17.618], [0.206, 4.415, 22.996], [3.709, 4.418, 22.997], [9.072, 2.717, 17.724], [10.644, 1.222, 17.18], [2.673, 5.047, 14.856], [9.454, 5.739, 14.028], [5.202, 3.349, 14.416], [8.519, 8.449, 12.976], [8.381, 9.798, 15.127], [1.37, 4.436, 10.116], [2.443, 8.345, 11.498], [0.771, 4.864, 12.623], [6.056, 7.888, 12.25], [3.649, 1.535, 17.281], [2.081, 10.543, 17.242], [5.585, 0.464, 17.485], [9.321, 6.23, 11.773], [7.224, 5.954, 12.892], [5.398, 5.783, 17.44], [6.232, 9.021, 14.44], [8.864, 2.645, 13.401], [1.797, 9.124, 15.38]]}, "run_times": ["melt and quench of 2 cells with the learned potential PET-MAD, 64 runs (163 atoms): 2,271 to 5,568 s each on 4 vCPUs (AMD EPYC, Intel Xeon).", "r²SCAN relaxation in VASP, 127 runs (163 atoms): 936 to 10,244 s each on 16 vCPUs (AMD EPYC, Intel Xeon).", "HSE06 single point in VASP, 4 runs (163 atoms): 1,462 to 2,427 s each on 16 vCPUs (AMD EPYC, Intel Xeon)."]}